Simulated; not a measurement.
{"formula": "K2Hf2O5", "space_group": "Pnna", "property": "effective masses", "method": {"name": "r²SCAN without spin–orbit coupling or phonons, as the bare bands' conductivity masses, averaged over each edge's carriers at 300 K", "program": "The DFT code and BoltzTraP2 26.3.1", "known_error": "We have no test on bands as narrow as its holes', whose masses depend strongly on the functional, and whose real carriers often hop as small polarons, while in our tests the electrons' masses of 12 semiconductors were 8% off HSE06's."}, "notes": ["A carrier's mass is the harmonic mean over directions.", "The distance to the next band is the least at one k-point, among the states within 0.1 eV of the edge.", "Coordinates of k are in the reciprocal axes of the conventional cell.", "The remaining notes are on the crystal's structure and ground state.", "The gap in r²SCAN is typically 20 to 30% too narrow, by our tests."], "caution": "Some of these results are doubtful; see the notes after them.", "values": {"electron_mass_mₑ": 1.5, "electron_masses_by_direction_mₑ": {"along b": 1.0, "along c": 1.7, "along a": 2.2}, "electron_density_of_states_mass_mₑ": 2.5, "effective_density_of_conduction_states_at_300_K_per_cm3": 1e+20, "conduction_bottom_at": "zone-boundary point k = (0, 0, 0.5)", "distance_to_the_next_conduction_band_eV": 0.0, "hole_mass_mₑ": 5.6, "hole_masses_by_direction_mₑ": {"along a": 2.1, "along c": 26, "along b": 42}, "hole_density_of_states_mass_mₑ": 13, "effective_density_of_valence_states_at_300_K_per_cm3": 1.2e+21, "valence_top_at": "near k = (0, 0, 0.21)", "distance_to_the_next_valence_band_eV": 0.0}, "structure": {"cell": {"a": 5.812, "b": 10.7, "c": 8.692}, "sites": [["K", "8e", 0.0678, 0.1668, 0.0751], ["Hf", "8e", 0.0324, 0.0763, 0.6598], ["O", "4c", 0.25, 0, 0.2456], ["O", "4c", 0.25, 0, 0.8245], ["O", "4d", 0.4932, 0.25, 0.25], ["O", "8e", 0.1276, 0.6066, 0.9493]], "relaxed_in": "r²SCAN", "starting_structure": "a calculated one from the Materials Project"}, "ground_state": {"method": "r²SCAN", "program": "dft", "energy_above_hull_meV_per_atom": 5, "magnetic_order": "none"}, "notes_on_the_results": {"notes": ["Two bands meet at the conduction bottom, to within 5 meV.", "The valence band comes within 0.02 eV of its top at the zone-boundary point k = (0, 0, 0.5) too.", "With spin–orbit coupling the valence top is at Γ, so the holes' masses may differ from these."]}, "run_times": {"this_property": ["r²SCAN single point with band energies, 6 runs (36 atoms, 24 k-points): from 18 s (bands at 28 k-points) to 2.0 min (bands at 320 k-points) on 16 vCPUs (AMD EPYC), summing to 6.4 min.", "r²SCAN single point with band energies (36 atoms, 24 k-points, bands at 2 k-points): 23 s on 4 vCPUs (AMD EPYC).", "BoltzTraP2, band interpolation and Boltzmann transport (36 atoms, 17 bands, 478 irreducible k-points): 13 s on 4 vCPUs (AMD EPYC).", "Together these used 1.8 vCPU-hours."]}}